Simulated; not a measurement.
{"formula": "GdCI", "space_group": "C2/m", "property": "electric field gradients and quadrupole couplings", "method": {"name": "r²SCAN+rVV10", "program": "dft", "known_error": "In our tests on 74 crystals, none a known magnet or with a U, 83 quadrupole couplings lay typically 10% from the measured ones, but small ones can be far off, and in four salts with nearly degenerate d orbitals Fe's Mössbauer splittings were mostly 1.6 to 3 times too large."}, "notes": ["The gradients are for atoms at rest. Vzz is the tensor's principal value of largest size. A coupling is the size of eQVzz/h, for the isotope's tabulated quadrupole moment Q (Stone, IAEA, INDC(NDS)-0833, 2021).", "Spin–orbit coupling is left out, which can move the gradients at and beside Gd and I. In our tests it moved some heavy elements' by next to nothing, and Bi's in Bi₂Se₃ by over half.", "The gradient at Gd is less sure than the known error says: in our tests on three metals, Gd's was 0.4 to 1.6 times the measured one.", "The gradients are those of the magnetic state, whose order, uneven filling of the orbitals or slight distortion can give a site a gradient or an asymmetry that the structure's symmetry forbids. Where it makes a site's atoms differ, the largest is given. An NQR line leaves out the hyperfine field of that order, which would split it.", "The remaining notes are on the crystal's structure and ground state.", "A non-collinear magnetic order, of which none was calculated, may be lower.", "Without a U, r²SCAN+rVV10 can turn an insulating oxide or halide with moments into a metal."], "caution": "Some of these results are doubtful; see the notes after them.", "values": {"sites": {"Gd": {"Vzz_1e21_V_per_m2": -12.1, "asymmetry": 0.34, "isotope": "155Gd", "quadrupole_coupling_size_MHz": 372, "highest_NQR_line_MHz": 189}, "C": {"Vzz_1e21_V_per_m2": -5.06, "asymmetry": 0.18}, "I": {"Vzz_1e21_V_per_m2": 6.93, "asymmetry": 0.24, "Vzz_axis": "at 41° to its shortest bond (to Gd)", "isotope": "127I", "quadrupole_coupling_size_MHz": 115, "highest_NQR_line_MHz": 34.2}}}, "structure": {"cell": {"a": 7.299, "b": 3.943, "c": 10.513, "beta": 93.78}, "sites": [["Gd", "4i", 0.1437, 0, 0.1332], ["C", "4i", 0.4234, 0, 0.03], ["I", "4i", 0.1742, 0, 0.6662]], "relaxed_in": "r²SCAN+rVV10", "starting_structure": "a calculated one, made by putting other elements into a structure from the Materials Project or the Crystallography Open Database and relaxing it with the learned potential PET-OMat"}, "ground_state": {"method": "r²SCAN+rVV10", "program": "dft", "energy_above_hull_meV_per_atom": 0, "magnetic_order": "antiferromagnetic"}, "notes_on_the_results": {"notes": ["By Löwdin's projections, I's p orbital along the axis of Vzz holds 1.73 electrons, and the two across it 1.76 each on average. These counts move charge from anions to cations, so they compare only between sites with like neighbours, and to about 0.03 electron. In our tests an imbalance of under 0.2 electron followed the gradient poorly.", "At Gd and C, a coarser mesh of k-points may change the gradient by up to a quarter, or by 0.04 × 10²¹ V/m² where it is small.", "The remaining notes are on the crystal's structure and ground state.", "r²SCAN+rVV10 can choose the wrong magnetic order in a metal."]}, "run_times": {"this_property": ["r²SCAN+rVV10 single point with electric field gradients, 2 runs (12 atoms, spin-polarised): 34 s (320 k-points) and 61 s (756 k-points) on 16 vCPUs (AMD EPYC).", "r²SCAN+rVV10 single point (12 atoms, 320 k-points, spin-polarised): 41 s on 16 vCPUs (AMD EPYC).", "Together these used 36 vCPU-minutes."]}}